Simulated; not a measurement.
{"formula": "Bi4Te3Se3", "space_group": "R3m", "property": "lattice thermal conductivity", "of": {"temperature_K": 300}, "method": {"name": "the phonons' Boltzmann equation with three-phonon, four-phonon and isotope scattering, and wave-like tunnelling between branches, on forces from r²SCAN+rVV10", "program": "The DFT code, phono3py 4.13 and FourPhonon 1.3, with our own scripts for the force constants", "known_error": "In our test of r²SCAN+rVV10 near 300 K on 14 crystals of layers or chains, and none of molecules, it was typically a factor of 1.4 from the measured value, and mostly too high."}, "notes": ["Te and Se are ordered here on sites with like surroundings, over which a real sample may mix them at random. The conductivity is the ordered model's. Scattering by disorder is left out, so the disordered alloy's may be several times lower, above all where it mixes unlike masses.", "The conductivity is a mean over directions, for the perfect lattice as it is at 0 K, whether or not that survives to this temperature.", "The force constants were fitted to the forces in 142 randomly displaced supercells, with Born charges found by perturbation theory with r²SCAN.", "The strongest bonds set the cubic forces' share, which says little of a loosely held atom.", "The carriers' medians are weighted by the heat that each mode carries, and that of the free path needn't be the product of the other two. These medians follow whichever modes still carry the heat, so more scattering can raise them.", "Branches are counted from the lowest at each wavevector.", "The phonons' mesh has 1,089 wavevectors, and a listed mode's share of the heat is that of all its equivalent wavevectors together. The modes nearest Γ also stand for the longer waves that the mesh misses, so their shares, and those of the lowest frequencies, depend on the mesh.", "Tunnelling between branches is in the conductivity, and is left out of the shares of the heat and of the medians.", "The grains' walls are taken to scatter every phonon.", "An element's sites are numbered in the order in which the structure lists them.", "Wavevectors q are in the reciprocal axes of the conventional cell.", "The vibrations are calculated without spin–orbit coupling, which can shift them with such heavy atoms.", "The remaining notes are on the crystal's structure and ground state.", "The ground state's two gaps alone don't show whether spin–orbit coupling has inverted the bands.", "Without spin–orbit coupling, the gap in r²SCAN+rVV10 of a compound of Pb, Bi or Po can be far wider than the real one, as it is in PbTe and Bi₂Te₃.", "With spin–orbit coupling a gap in r²SCAN+rVV10 is usually too narrow, unless the bands are inverted, so it needn't be nearer the real one than the gap without."], "caution": "Some of these results are doubtful; see the notes after them.", "structure": {"cell": {"a": 4.264, "c": 60.932}, "sites": [["Bi", "3a", 0, 0, 0], ["Bi", "3a", 0, 0, 0.1012], ["Bi", "3a", 0, 0, 0.4961], ["Bi", "3a", 0, 0, 0.6054], ["Te", "3a", 0, 0, 0.1919], ["Te", "3a", 0, 0, 0.6957], ["Te", "3a", 0, 0, 0.9095], ["Se", "3a", 0, 0, 0.3024], ["Se", "3a", 0, 0, 0.4101], ["Se", "3a", 0, 0, 0.7985]], "relaxed_in": "r²SCAN+rVV10", "starting_structure": "a calculated one from the Materials Project"}, "values": {"conductivity_W_per_m_K": 1.6, "conductivity_by_axis_W_per_m_K": null, "isotopically_pure_conductivity_W_per_m_K": 1.6, "conductivity_in_100_nm_grains_W_per_m_K": 1.1, "frequency_below_which_heat_is_carried_in_100_nm_grains_cm-1": {"50%": 28, "90%": 104}, "percent_of_heat_by_the_lowest_three_branches_in_100_nm_grains": 42, "lattice_thermal_diffusivity_mm2_per_s": 1.2, "isochoric_heat_capacity_MJ_per_m3_K": 1.27, "heat_carriers": {"median_free_path_nm": 38, "median_speed_km_per_s": 1.3, "median_lifetime_ps": 24, "percent_of_heat_capacity_that_carries_half_the_heat": 1.0}, "frequency_below_which_heat_is_carried_cm-1": {"50%": 26, "90%": 76}, "percent_of_heat_by_frequency_cm-1": {"0 to 20": 32, "20 to 40": 42, "40 to 60": 12, "60 to 80": 4, "80 to 100": 2, "100 to 120": 5, "over 120": 3}, "percent_of_heat_by_branch": {"1": 20, "2": 15, "3": 12, "4": 7, "5": 20, "6": 6, "7 to 30": 20}, "modes_that_carry_the_most_heat": [{"branch": 5, "at": "q = (0, 1/11, 1/3)", "equivalent_wavevectors": 6, "frequency_cm-1": 25, "speed_km_per_s": 2.7, "lifetime_ps": 37, "percent_of_heat": 3.0}, {"branch": 3, "at": "q = (0, 0, 1/3)", "equivalent_wavevectors": 2, "frequency_cm-1": 4, "speed_km_per_s": 2.1, "lifetime_ps": 1200, "percent_of_heat": 3.0}, {"branch": 5, "at": "q = (0, 1/11, 2/3)", "equivalent_wavevectors": 6, "frequency_cm-1": 25, "speed_km_per_s": 2.7, "lifetime_ps": 40, "percent_of_heat": 2.7}, {"branch": 5, "at": "q = (1/11, 0, 0)", "equivalent_wavevectors": 6, "frequency_cm-1": 25, "speed_km_per_s": 2.5, "lifetime_ps": 32, "percent_of_heat": 2.5}, {"branch": 1, "at": "q = (1/11, 0, 1/3)", "equivalent_wavevectors": 6, "frequency_cm-1": 12, "speed_km_per_s": 1.6, "lifetime_ps": 62, "percent_of_heat": 1.9}, {"branch": 5, "at": "q = (0, 1/11, 1)", "equivalent_wavevectors": 6, "frequency_cm-1": 25, "speed_km_per_s": 2.4, "lifetime_ps": 41, "percent_of_heat": 1.9}, {"branch": 5, "at": "q = (1/11, 0, 1/3)", "equivalent_wavevectors": 6, "frequency_cm-1": 26, "speed_km_per_s": 2.3, "lifetime_ps": 30, "percent_of_heat": 1.8}, {"branch": 1, "at": "q = (1/11, 0, 0)", "equivalent_wavevectors": 6, "frequency_cm-1": 13, "speed_km_per_s": 1.8, "lifetime_ps": 47, "percent_of_heat": 1.7}], "heat_capacity_weighted_anharmonic_linewidth_percent_of_frequency": 3.3, "cubic_forces_at_classical_thermal_displacements_percent_of_harmonic": 20, "four_phonon_percent_of_heat_carrying_phonons_scattering": 7, "tunnelling_percent_of_conductivity": 10}, "ground_state": {"method": "r²SCAN+rVV10", "program": "dft", "energy_above_hull_meV_per_atom": 1, "magnetic_order": "none"}, "notes_on_the_results": {"notes": ["The values by direction aren't settled, since the mesh of phonons is too coarse for them.", "The conductivity would be 8% higher without four-phonon scattering, and 2% lower in the relaxation-time approximation.", "Tunnelling isn't calculated again for the mean values without four-phonon scattering, with one isotope of each element and in grains, but is held at 0.16 W/(m K).", "By the fitted force constants, the lowest optical mode at Γ is 15 cm⁻¹, moving the atoms mostly perpendicular to c, with 65% of its kinetic energy on Bi (18% on Bi2 and 17% on Bi3), 22% on Te and 13% on Se; and the lowest mode of the waves that double the cell, at q = (0, 0, 3/2), is 10 cm⁻¹, moving the atoms mostly perpendicular to c, with 59% of its kinetic energy on Bi (29% on Bi1 and 27% on Bi4), 30% on Te (16% on Te2 and 14% on Te3) and 10% on Se. Under 40 cm⁻¹ the fit can be off by tens of cm⁻¹, and can hide a weak instability.", "A separate calculation of its harmonic spectrum, by frozen waves, found no imaginary mode at its own wavevectors."]}, "run_times": {"this_property": ["Drawing of randomly displaced supercells: 1 s on 4 vCPUs (Intel Xeon).", "r²SCAN+rVV10 single point, 146 runs: from 23 s (30 atoms, 36 k-points) to 2.5 min (50 atoms, 24 k-points) on 16 vCPUs (AMD EPYC), summing to 2.2 h.", "r²SCAN DFPT permittivity and Born charges with their ground state (10 atoms, 169 k-points, further k-points of its own for the field's response): 2.0 min on 16 vCPUs (AMD EPYC).", "phono3py and FourPhonon, phonon Boltzmann transport with three-phonon scattering and randomly sampled four-phonon processes, after a fit of force constants to given forces (10 atoms, 1,089 three-phonon q-points): 4.8 min on 16 vCPUs (AMD EPYC).", "Together these used 37 vCPU-hours."]}}